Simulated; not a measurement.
{"formula": "K2ZnBr3Cl", "space_group": "P2_1/m", "property": "refractive index and optical absorption", "method": {"name": "r²SCAN+rVV10 by independent particles, moved to HSE06's gap, without excitons, local fields, phonons or spin–orbit coupling", "program": "dft", "known_error": "In our tests on 54 crystals with direct gaps over 1.2 eV, it missed the refractive index measured below the gap by 3% on average, while Abbe numbers were about a quarter too high, and absorption near the edge was often only half the measured."}, "notes": ["The onsets rest on HSE06's gap, which is too narrow in such halides, and leave out excitons, which lower a real edge and so take back part of that error. In our tests on five, that gap lay from 1.5 eV under the measured edge of absorption to 0.3 above it.", "The remaining notes are on the crystal's structure and ground state.", "The gap of a halide in r²SCAN+rVV10 is typically 25 to 35% too narrow, by our tests."], "values": {"refractive_index_at_long_wavelengths": 1.7, "electronic_permittivity": 2.9, "refractive_index_at_589_nm": 1.73, "refractive_index_at_589_nm_by_polarisation": {"at 21° from a": 1.72, "along b": 1.73, "at 40° from c": 1.73}, "birefringence_at_long_wavelengths": 0.012, "birefringence_at_589_nm": 0.013, "abbe_number": 37, "onset_of_direct_absorption_at_1_per_μm_eV": 5.15, "onset_above_band_gap_eV": 0.09, "onset_of_direct_absorption_at_10_per_μm_eV": 5.9, "direct_absorption_at_589_nm_per_μm": 0, "efficiency_of_an_ideal_solar_cell_0.5_μm_thick_by_direct_absorption_percent": 0.0}, "structure": {"cell": {"a": 6.823, "b": 7.349, "c": 9.102, "beta": 109.18}, "sites": [["K", "2e", 0.194, 0.25, 0.0406], ["K", "2e", 0.3055, 0.25, 0.5786], ["Zn", "2e", 0.7866, 0.25, 0.2192], ["Br", "2e", 0.6196, 0.25, 0.9395], ["Br", "4f", -0.0155, 0.4926, 0.7193], ["Cl", "2e", 0.561, 0.25, 0.3513]], "relaxed_in": "r²SCAN+rVV10", "starting_structure": "a calculated one, made by putting other elements into a structure from the Materials Project or the Crystallography Open Database and relaxing it with the learned potential PET-OMat"}, "ground_state": {"method": "r²SCAN+rVV10", "program": "dft", "energy_above_hull_meV_per_atom": 5, "magnetic_order": "none"}, "notes_on_the_results": {"notes": ["Every transition is moved up by 0.69 eV, which makes the least direct gap 5.08 eV, as in HSE06. The band gap in HSE06 is 5.06 eV, and without phonons nothing is absorbed between the two.", "The transition across r²SCAN+rVV10's least direct gap, at Γ, is allowed: its Kane energy 2|p|²/m is 2.36 eV, as a mean over polarisations.", "Some polarisation reaches 1 per μm at 5.09 eV, and at 5.55 eV all of them do, a spread of 0.46 eV. The first polarisation lies along b and the last at 7° from c, 90° apart.", "Up to 12 eV, the mean ε₂, smoothed by 0.1 eV, has peaks of 1.9 at 7.0 eV and 5.1 at 8.6 eV."]}, "run_times": {"this_property": ["HSE06 single point with band energies (14 atoms, 18 k-points, bands at 4 k-points): 10 s on 16 vCPUs (Intel Xeon 6975P-C).", "r²SCAN+rVV10 single point with independent-particle optics (14 atoms, 48 k-points, 24-point k-mesh for the optics, 134 bands, k·p interpolation between the k-points): 96 s on 4 vCPUs (Intel Xeon).", "r²SCAN+rVV10 single point with independent-particle optics (14 atoms, 48 k-points, 1 k-point for the optics, 37 empty bands): 51 s on 4 vCPUs (Intel Xeon).", "Together these used 12 vCPU-minutes."]}}